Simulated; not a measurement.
{"material": "amorphous SiO₂/largely crystalline HfO₂ with an oxide layer of 75% U and 25% Te", "family": "dipole layers between amorphous silica and largely crystalline hafnia", "design": {"dopant": "Te", "codopant": "U", "share": 75}, "added_cations_1e14_per_cm2": {"Te": 1.81, "U": 5.44}, "method": "Learned potentials made this structure. NEP89 quenched the two films, and PET-MAD relaxed them, and then, with every mass set to 25 u, melted the middle of the stack at 5000 K, held it at 3200 K for 4.5 ps, cooled it to 1400 K in 9 ps and then to 100 K, and relaxed it. r²SCAN at 500 eV (PAW, Γ point, dipole correction) then relaxed it for up to 12 steps, towards 0.12 eV/Å. Atoms tagged 0 stayed where the potentials put them, and those tagged 2 moved as one body. The undoped stacks' and crystalline oxides' values were calculated beforehand in the DFT code, with the same PAW files. A threshold shift is the vacuum step of a blank, which is the same stack with a layer of HfO₂, less this stack's.", "check_against_measurements": "This method missed its check: for six elements, differences between mean shifts were 0.32 V off, where 0.25 was allowed and predicting no change gives 0.44. That supports a large change's direction, and not its size. The other quantities are unchecked. No measured shift was compared for Te. No measured shift was compared for U.", "limits": "There is no silicon channel, gate metal or fixed charge, and the layer was put at the interface by hand. The potentials have no explicit long-range electrostatics. PET-MAD's energies favour large dipoles more than r²SCAN's do, so it probably exaggerates differences between layers. The slab's free faces can set its gap. The melt's height is fixed by an assumed volume for each oxide, which the added thickness mostly repeats.", "note": "This is one small glass. Its step scatters from glass to glass by 0.6 to 1.2 V, depending on the layer, so only the mean of many is a prediction. A state's shares are as the DFT code divides it among the atoms, and another division would give other shares.", "zero_of_the_shifts": "The blank only adds HfO₂ to HfO₂, which should shift nothing, yet its vacuum step lies 0.26 ± 0.05 V from that of the stack with no layer, for an unknown cause. So the zero of these shifts is unsure by about that much, and those from the blank were mostly more negative than the measured ones.", "threshold_shift_of_all_cells_V": {"mean": -0.305, "standard_error": 0.071, "cells": 121, "mean_from_the_stack_with_no_layer": -0.029}, "r2SCAN": {"vacuum_step_hafnia_less_silica_eV": -1.528, "slab_gap_eV": 1.671, "highest_filled_state_shares": {"Si": 0.0, "O": 0.95, "Hf": 0.05, "U": 0.0, "Te": 0.0}, "lowest_empty_state_shares": {"Si": 0.0, "O": 0.11, "Hf": 0.0, "U": 0.89, "Te": 0.0}, "threshold_shift_V": -0.614, "largest_force_left_eV_per_angstrom": 0.107, "dopants": {"Te": {"effective_coordination_number": 3.0, "oxygen_bond_angstrom": 1.893, "share_of_its_oxygens_on_Si": 0.17, "share_of_its_oxygens_on_Hf": 0.33}, "U": {"effective_coordination_number": 4.34, "oxygen_bond_angstrom": 2.006, "share_of_its_oxygens_on_Si": 0.24, "share_of_its_oxygens_on_Hf": 0.48}}, "Si_O_Si_bridges": 40, "oxygens_on_one_Si": 16, "O_O_bonds": 0}, "structure_from_the_learned_potentials": {"cell_angstrom": [10.5, 10.5, 30.0], "elements": "Si Si O O O Si O Si Si O O Si O O Si O O O O O O Si O O Si Si Si Si O O O Si O O O O Si O Si O O O O O Si O O O Si O O Si O Si O O Si O O O Si O Si O O O O O Si O Si O Hf O Hf O O O O O O O O O Hf Hf Hf Hf O O O O O O O Hf Hf Hf O O O O O Hf Hf O O O O Hf O Hf O O O Hf O Hf Hf O Hf O O Hf O O O O Hf Hf Hf O Hf O O O O O Hf O Hf O O O U O O O O U O O U O O Te O O U O O O O O O O O U O O Te U O O", "tags": "110100111011100001001011010000100110001000000011011111000101111100111011111111111121212121222112112221222221222212122122121212212121112121111222111111111111111111111111111111", "positions_angstrom": [[9.781, 8.571, 16.123], [5.805, 7.604, 9.363], [6.332, 1.3, 5.018], [2.337, 10.152, 17.881], [5.314, 8.679, 8.225], [4.929, 1.329, 5.872], [0.791, 2.536, 11.404], [8.125, 4.387, 10.396], [0.876, 6.998, 14.183], [9.841, 3.925, 6.745], [2.346, 5.534, 9.783], [3.058, 3.101, 17.641], [1.417, 0.503, 9.786], [1.359, 10.039, 5.264], [8.41, 9.022, 7.212], [3.289, 8.158, 5.445], [5.456, 6.79, 6.241], [6.745, 5.053, 10.921], [3.045, 9.826, 7.457], [9.927, 9.384, 6.783], [4.429, 7.023, 9.956], [8.284, 3.799, 7.206], [2.831, 2.764, 9.692], [5.979, 1.853, 10.233], [10.483, 0.13, 5.91], [7.575, 7.586, 14.333], [7.74, 1.018, 5.792], [6.879, 6.454, 6.936], [4.402, 2.863, 5.952], [0.426, 1.409, 6.78], [2.537, 9.817, 11.867], [3.821, 6.833, 6.224], [3.861, 0.31, 5.181], [4.379, 4.301, 10.85], [0.549, 2.583, 19.049], [8.003, 7.577, 6.607], [0.567, 2.962, 7.171], [3.082, 6.84, 7.702], [1.371, 2.131, 9.927], [7.867, 2.301, 6.779], [8.279, 9.181, 8.804], [9.19, 0.723, 5.038], [6.716, 6.516, 8.555], [3.444, 5.372, 5.597], [4.472, 10.071, 8.231], [1.948, 3.514, 6.597], [7.638, 3.215, 19.308], [3.973, 10.306, 9.75], [2.856, 9.693, 5.827], [5.813, 3.734, 13.063], [8.308, 3.01, 11.274], [2.932, 6.977, 9.301], [6.644, 8.29, 10.55], [5.461, 4.87, 11.894], [8.104, 3.951, 8.798], [0.556, 2.949, 8.789], [3.469, 4.04, 6.547], [2.391, 6.99, 13.736], [7.447, 10.14, 6.574], [9.288, 8.18, 10.949], [3.4, 4.272, 9.591], [3.391, 2.016, 12.514], [9.262, 6.842, 11.858], [7.078, 3.857, 16.418], [3.98, 4.497, 8.052], [5.157, 0.792, 7.405], [2.129, 8.322, 9.738], [0.511, 8.32, 15.097], [2.482, 9.84, 10.271], [7.414, 4.981, 6.511], [8.067, 9.085, 10.394], [0.048, 6.844, 12.805], [7.8, 4.57, 20.814], [7.129, 1.125, 16.6], [0.644, 0.925, 17.914], [2.065, 2.067, 16.883], [9.984, 9.746, 17.214], [6.034, 2.647, 21.361], [9.797, 5.125, 20.876], [6.003, 5.346, 21.114], [5.958, 6.55, 17.343], [0.533, 10.206, 19.664], [2.428, 9.469, 24.974], [9.983, 1.905, 16.518], [2.426, 2.785, 23.448], [4.243, 1.767, 20.709], [5.925, 8.034, 23.454], [5.973, 9.264, 19.754], [4.176, 6.63, 22.968], [9.204, 2.748, 21.344], [9.427, 9.465, 24.978], [7.675, 9.152, 23.161], [2.425, 1.408, 24.921], [9.676, 8.045, 20.88], [3.387, 7.388, 16.282], [4.178, 0.119, 24.545], [9.113, 9.288, 19.342], [8.309, 2.461, 17.496], [2.426, 6.659, 24.923], [0.676, 9.152, 23.158], [0.679, 6.631, 22.967], [7.947, 5.829, 19.166], [0.676, 3.902, 23.155], [5.926, 2.785, 23.448], [7.677, 0.118, 24.547], [2.424, 4.217, 24.975], [7.674, 6.632, 22.967], [1.906, 5.092, 20.588], [4.175, 1.381, 22.964], [7.676, 5.368, 24.547], [0.678, 1.38, 22.962], [9.426, 2.784, 23.448], [8.812, 0.936, 18.902], [5.927, 4.213, 24.977], [8.496, 8.752, 15.075], [4.176, 5.369, 24.549], [7.677, 1.38, 22.964], [4.287, 7.173, 14.166], [0.677, 5.368, 24.546], [9.427, 6.655, 24.921], [0.646, 6.63, 20.818], [4.176, 3.903, 23.16], [5.717, 8.028, 21.309], [9.426, 8.034, 23.452], [2.454, 7.786, 21.296], [4.179, 9.155, 23.157], [9.426, 1.404, 24.917], [9.518, 4.326, 17.082], [2.427, 8.035, 23.451], [7.655, 1.452, 20.631], [0.677, 0.119, 24.544], [2.193, 4.539, 17.519], [5.518, 3.697, 15.201], [0.456, 5.782, 15.184], [5.926, 9.463, 24.982], [5.869, 0.776, 19.699], [9.427, 4.215, 24.975], [7.76, 9.94, 20.705], [4.471, 6.482, 20.871], [6.081, 8.117, 14.41], [0.733, 3.467, 20.738], [5.927, 1.403, 24.915], [7.677, 3.903, 23.158], [5.923, 6.654, 24.923], [0.618, 3.823, 15.832], [5.504, 0.25, 12.74], [4.707, 5.502, 15.205], [7.78, 6.244, 15.274], [7.356, 8.65, 18.529], [3.347, 0.503, 13.448], [7.996, 10.496, 11.154], [9.431, 7.34, 17.148], [7.879, 5.926, 17.248], [4.309, 5.26, 19.099], [4.996, 1.653, 14.976], [6.45, 0.37, 15.016], [3.566, 2.518, 19.038], [3.671, 10.319, 20.456], [6.737, 1.632, 11.845], [1.188, 0.977, 13.882], [4.277, 7.899, 19.182], [10.043, 3.246, 13.945], [4.379, 3.576, 16.836], [9.206, 5.523, 10.89], [7.997, 7.064, 12.872], [7.539, 1.476, 13.835], [2.442, 2.565, 21.392], [2.36, 9.093, 19.523], [2.091, 3.65, 14.803], [3.644, 9.418, 14.385], [10.303, 1.743, 12.866], [3.91, 6.076, 17.466], [1.269, 7.495, 18.999], [4.986, 6.219, 12.604]]}, "structure_after_r2SCAN": {"cell_angstrom": [10.5, 10.5, 30.0], "elements": "Si Si O O O Si O Si Si O O Si O O Si O O O O O O Si O O Si Si Si Si O O O Si O O O O Si O Si O O O O O Si O O O Si O O Si O Si O O Si O O O Si O Si O O O O O Si O Si O Hf O Hf O O O O O O O O O Hf Hf Hf Hf O O O O O O O Hf Hf Hf O O O O O Hf Hf O O O O Hf O Hf O O O Hf O Hf Hf O Hf O O Hf O O O O Hf Hf Hf O Hf O O O O O Hf O Hf O O O U O O O O U O O U O O Te O O U O O O O O O O O U O O Te U O O", "tags": "110100111011100001001011010000100110001000000011011111000101111100111011111111111121212121222112112221222221222212122122121212212121112121111222111111111111111111111111111111", "positions_angstrom": [[10.092, 8.086, 15.976], [5.801, 7.598, 9.359], [6.332, 1.3, 5.018], [2.742, 9.673, 17.695], [5.314, 8.679, 8.225], [4.929, 1.329, 5.872], [0.913, 2.449, 11.401], [8.229, 4.233, 10.382], [1.118, 6.567, 14.002], [9.841, 3.925, 6.745], [2.377, 5.492, 9.802], [3.375, 2.609, 17.452], [1.41, 0.468, 9.734], [1.359, 10.039, 5.264], [8.41, 9.022, 7.212], [3.289, 8.158, 5.445], [5.456, 6.79, 6.241], [6.868, 4.9, 10.912], [3.045, 9.826, 7.457], [9.927, 9.384, 6.783], [4.43, 7.021, 9.968], [8.284, 3.799, 7.206], [2.869, 2.723, 9.643], [6.097, 1.683, 10.147], [10.483, 0.13, 5.91], [7.774, 7.2, 14.305], [7.74, 1.018, 5.792], [6.879, 6.454, 6.936], [4.402, 2.863, 5.952], [0.426, 1.409, 6.78], [2.5, 9.75, 11.824], [3.821, 6.833, 6.224], [3.861, 0.31, 5.181], [4.449, 4.228, 10.809], [0.968, 2.021, 18.857], [8.003, 7.577, 6.607], [0.567, 2.962, 7.171], [3.082, 6.84, 7.702], [1.41, 2.097, 9.877], [7.867, 2.301, 6.779], [8.279, 9.181, 8.804], [9.19, 0.723, 5.038], [6.716, 6.516, 8.555], [3.444, 5.372, 5.597], [4.472, 10.071, 8.231], [1.948, 3.514, 6.597], [8.001, 2.697, 19.122], [3.958, 10.284, 9.748], [2.856, 9.693, 5.827], [5.93, 3.517, 12.953], [8.412, 2.812, 11.196], [2.939, 6.943, 9.298], [6.676, 8.229, 10.557], [5.573, 4.71, 11.841], [8.104, 3.951, 8.798], [0.556, 2.949, 8.789], [3.469, 4.04, 6.547], [2.632, 6.55, 13.558], [7.447, 10.14, 6.574], [9.345, 7.979, 10.859], [3.429, 4.238, 9.58], [3.616, 1.776, 12.414], [9.4, 6.642, 11.768], [7.392, 3.378, 16.253], [3.98, 4.497, 8.052], [5.157, 0.792, 7.405], [2.108, 8.281, 9.706], [0.826, 7.864, 14.969], [2.462, 9.794, 10.219], [7.414, 4.981, 6.511], [8.133, 8.945, 10.382], [0.222, 6.613, 12.667], [8.173, 4.013, 20.648], [7.409, 0.631, 16.477], [1.015, 0.409, 17.696], [2.423, 1.581, 16.626], [10.332, 9.259, 17.046], [6.435, 2.098, 21.134], [10.181, 4.557, 20.703], [6.364, 4.786, 20.885], [6.275, 5.876, 17.317], [0.926, 9.646, 19.434], [2.836, 8.883, 24.747], [10.327, 1.448, 16.34], [2.833, 2.199, 23.222], [4.629, 1.222, 20.477], [6.333, 7.448, 23.228], [6.37, 8.701, 19.53], [4.584, 6.045, 22.742], [9.602, 2.163, 21.12], [9.835, 8.88, 24.752], [8.083, 8.567, 22.935], [2.833, 0.823, 24.694], [10.097, 7.483, 20.628], [3.626, 7.053, 16.229], [4.586, -0.466, 24.319], [9.498, 8.744, 19.134], [8.644, 1.97, 17.321], [2.834, 6.074, 24.697], [1.084, 8.567, 22.932], [1.087, 6.046, 22.741], [8.362, 5.337, 19.036], [1.084, 3.317, 22.929], [6.334, 2.2, 23.222], [8.085, -0.467, 24.32], [2.832, 3.632, 24.748], [8.082, 6.047, 22.741], [2.284, 4.513, 20.416], [4.583, 0.796, 22.738], [8.084, 4.783, 24.321], [1.086, 0.795, 22.736], [9.834, 2.199, 23.222], [9.192, 0.416, 18.701], [6.335, 3.628, 24.751], [8.779, 8.304, 15.002], [4.584, 4.783, 24.323], [8.085, 0.795, 22.737], [4.457, 6.95, 14.149], [1.085, 4.783, 24.32], [9.834, 6.07, 24.695], [1.039, 6.041, 20.6], [4.584, 3.317, 22.934], [6.119, 7.465, 21.081], [9.834, 7.449, 23.226], [2.851, 7.229, 21.064], [4.587, 8.57, 22.93], [9.834, 0.819, 24.69], [9.815, 3.839, 16.962], [2.835, 7.45, 23.225], [8.041, 0.892, 20.426], [1.085, -0.466, 24.318], [2.454, 4.014, 17.352], [5.807, 3.395, 15.062], [0.708, 5.307, 14.961], [6.333, 8.877, 24.756], [6.25, 0.206, 19.492], [9.835, 3.63, 24.749], [8.149, 9.374, 20.486], [4.854, 5.94, 20.668], [6.305, 7.763, 14.497], [1.116, 2.892, 20.56], [6.335, 0.817, 24.689], [8.085, 3.317, 22.932], [6.331, 6.068, 24.697], [0.947, 3.352, 15.638], [5.635, 0.012, 12.576], [4.906, 5.197, 15.149], [7.989, 5.803, 15.16], [7.742, 8.069, 18.302], [3.539, 0.27, 13.361], [8.138, 10.337, 11.189], [9.79, 6.834, 16.992], [8.229, 5.417, 17.13], [4.489, 4.763, 18.938], [5.259, 1.352, 14.876], [6.692, 0.062, 14.854], [3.946, 1.954, 18.79], [4.033, 9.775, 20.244], [6.845, 1.462, 11.76], [1.4, 0.839, 13.842], [4.669, 7.384, 18.937], [10.196, 2.932, 13.865], [4.677, 3.213, 16.689], [9.358, 5.318, 10.829], [8.148, 6.796, 12.802], [7.717, 1.265, 13.752], [2.845, 1.998, 21.164], [2.75, 8.552, 19.302], [2.44, 3.319, 14.617], [3.856, 9.115, 14.224], [10.5, 1.466, 12.762], [4.16, 5.621, 17.302], [1.748, 6.908, 18.749], [5.2, 6.06, 12.589]]}, "run_times": ["melt and quench of 2 cells with the learned potential PET-MAD, 64 runs (174 atoms): 2,227 to 6,177 s each on 4 vCPUs (AMD EPYC, Intel Xeon).", "r²SCAN relaxation, 127 runs (174 atoms): 573 to 6,241 s each on 16 vCPUs (AMD EPYC, Intel Xeon).", "HSE06 single point, 4 runs (174 atoms): 844 to 1,177 s each on 16 vCPUs (AMD EPYC)."]}